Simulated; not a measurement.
{"formula": "LiBiO2", "space_group": "P4/nmm", "property": "dielectric response", "method": {"name": "r²SCAN perturbation theory for the field, and r²SCAN+rVV10 finite displacements for the vibrations, at 0 K", "program": "dft", "known_error": "In our tests of r²SCAN on salts of Pb or Bi, without spin–orbit coupling, no electronic permittivity under 10 was compared with a measurement."}, "notes": ["The indices and the reflectance, at normal incidence, hold well below the gap and above the vibrations, and the polarisability is by Clausius and Mossotti's relation. A single permittivity is a mean over directions, and the single index and the reflectance follow from the mean electronic permittivity. The principal indices are listed lowest first, and the birefringence is their spread.", "Tensors have x along a and y in the plane of a and b, and a Born tensor is that of the atom at its site's listed position, with a row for each direction of the field. An element's sites are numbered in the structure's order.", "The listed frequencies are harmonic, at Γ and transverse, with each degenerate set given once, and a negative one is imaginary. Stability away from Γ wasn't calculated.", "The remaining notes are on the crystal's structure and ground state.", "A real form can lie above another if it is made at high pressure or temperature. DFT can also misrank two forms, as r²SCAN puts rutile above anatase, and hcp Co above bcc.", "The gap in r²SCAN+rVV10 is typically 20 to 30% too narrow, by our tests.", "With spin–orbit coupling a gap in r²SCAN+rVV10 is usually too narrow, so it needn't be nearer the real one than the gap without."], "caution": "Some of these results are doubtful; see the notes after them.", "structure": {"origin_choice": 2, "cell": {"a": 3.431, "c": 9.322}, "sites": [["Li", "2a", 0.75, 0.25, 0], ["Bi", "2c", 0.25, 0.25, 0.3125], ["O", "2c", 0.25, 0.25, 0.0955], ["O", "2c", 0.25, 0.25, 0.6861]], "relaxed_in": "r²SCAN+rVV10", "starting_structure": "a calculated one from the Materials Project"}, "values": {"static_permittivity": null, "electronic_permittivity": 6.9, "ionic_permittivity": null, "refractive_index": 2.63, "principal_refractive_indices": [2.046, 2.873, 2.873], "birefringence": 0.827, "reflectance_below_the_gap": 0.201, "electronic_polarisability_Å3_per_formula_unit": 8.68, "static_permittivity_tensor": null, "electronic_permittivity_tensor": [[8.25, 0, 0], [0, 8.25, 0], [0, 0, 4.19]], "born_charges_e": [{"site": "Li", "mean": 1.07, "tensor": [[0.97, 0, 0], [0, 0.97, 0], [0, 0, 1.28]]}, {"site": "Bi", "mean": 4.42, "tensor": [[5.34, 0, 0], [0, 5.34, 0], [0, 0, 2.58]]}, {"site": "O1", "mean": -1.87, "tensor": [[-1.37, 0, 0], [0, -1.37, 0], [0, 0, -2.86]]}, {"site": "O2", "mean": -3.62, "tensor": [[-4.93, 0, 0], [0, -4.93, 0], [0, 0, -1.0]]}], "infrared_active_frequencies_cm-1": [-172, 146, 204, 470, 492, 655], "permittivity_that_each_adds": null, "other_optical_frequencies_cm-1": [-181, 39, 85, 221, 330, 333, 588, 697], "highest_polar_longitudinal_frequency_cm-1": 770}, "ground_state": {"method": "r²SCAN+rVV10", "program": "dft", "energy_above_hull_meV_per_atom": 61, "magnetic_order": "none"}, "notes_on_the_results": {"notes": ["The least direct gap is only 1.30 eV in r²SCAN+rVV10, whose gaps are usually too narrow, and spin–orbit coupling is left out, so the electronic permittivity and the figures that follow from it may be far off.", "The static permittivity is too unsure to count as a result. A vibration at Γ is imaginary, at 181i cm⁻¹, so in r²SCAN+rVV10 the crystal would distort, unless zero-point motion or heat holds it. The ions' response holds only at a minimum. Moving the atoms along the vibration at 181i cm⁻¹ would lower the space group to C2/m or P2_1/m, or further, depending on how its components are combined. From the electrons and the real vibrations alone, the static permittivity would be 9.54 in the plane of a and b and 8.10 along c, with a mean of 9.06. That leaves out a polar vibration that came out imaginary or at zero, so a real crystal's value may be far higher for a field along that vibration's dipole.", "The lowest optical vibration's kinetic energy is 92% O, and the highest one's 95% O.", "By site, the lowest vibration's kinetic energy is 92% O2.", "The structure's symmetry forbids piezoelectricity.", "The remaining notes are on the crystal's structure and ground state.", "The crystal lies 61 meV per atom above another structure of this formula, one from the Materials Project in space group C2/c."]}, "run_times": {"this_property": ["r²SCAN+rVV10 finite-difference Γ-point phonons with their ground state (8 atoms, 196 k-points): 26 s on 16 vCPUs (Intel Xeon).", "r²SCAN DFPT permittivity and Born charges with their ground state (8 atoms, 196 k-points, 980-point k-mesh for the density and further k-points of its own for the field's response): 33 s on 16 vCPUs (Intel Xeon).", "Together these used 16 vCPU-minutes."]}}